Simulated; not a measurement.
{"formula": "Zn2InGaO5", "space_group": "P6_3/mmc", "property": "Bader charges", "method": {"name": "r²SCAN, with Bader's analysis of the density", "program": "our DFT code", "known_error": "In our tests on over 100 crystals, our DFT code's and VASP's mean charges of an element differed by 0.01 e in the median, and by about 0.3 e at most, in perchlorates, where our DFT code's match a calculation with all the electrons."}, "notes": ["A Bader charge is not an oxidation state: in a salt it's usually smaller, and in an alloy it also counts how the atoms share the space.", "Our own script averages the atoms' charges, and gives any maximum of the density on a bond between two like atoms of a non-metal or metalloid to those atoms.", "The remaining notes are on the crystal's structure and ground state.", "The gap of an oxide of Zn, Cd, In or tetravalent Sn in r²SCAN is often half the real one."], "values": {"mean_charges_e": {"Zn": 1.31, "In": 1.95, "Ga": 1.97, "O": -1.31}, "mean_basin_volumes_Å3": {"Zn": 10.4, "In": 11.8, "Ga": 7.9, "O": 13.0}}, "structure": {"cell": {"a": 3.3, "c": 22.371}, "sites": [["Zn", "4f", "1/3", "2/3", 0.1357], ["In", "2a", 0, 0, 0], ["Ga", "2b", 0, 0, 0.25], ["O", "2c", "1/3", "2/3", 0.25], ["O", "4e", 0, 0, 0.1623], ["O", "4f", "1/3", "2/3", 0.0482]], "relaxed_in": "r²SCAN", "starting_structure": "a calculated one from the Materials Project"}, "ground_state": {"method": "r²SCAN", "program": "our DFT code", "energy_above_hull_meV_per_atom": 16, "magnetic_order": "none"}, "run_times": {"this_property": ["Our DFT code, r²SCAN single point with Bader charges (18 atoms, 242 k-points): 20 s on 4 vCPUs (AMD EPYC)."]}}